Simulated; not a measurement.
{"formula": "BaCu2CrS4", "space_group": "I222", "property": "band gap and magnetic moments under pressure", "method": {"name": "r²SCAN, from cells of slightly less and more volume with the shape and atoms relaxed, at 0 K", "program": "dft", "known_error": "In our tests of r²SCAN on nine mostly stiff crystals without moments, the gap's dE/d ln V was on average 1.0 eV from the measured one and its dE/dP 7 meV per GPa, though a soft crystal's error per GPa can be many times that, and those tests say nothing of a magnet's slopes."}, "notes": ["The remaining notes are on the crystal's structure and ground state.", "r²SCAN can choose the wrong magnetic order, or give one to a crystal that really has none."], "caution": "Some of these results are doubtful; see the notes after them.", "structure": {"cell": {"a": 6.002, "b": 7.379, "c": 8.155}, "sites": [["Ba", "2a", 0, 0, 0], ["Cu", "4j", 0, 0.5, 0.153], ["Cr", "2c", 0, 0, 0.5], ["S", "8k", 0.2066, 0.1713, 0.3378]], "relaxed_in": "r²SCAN", "starting_structure": "a calculated one from the Alexandria database"}, "values": {"gap_slope_with_pressure_meV_per_GPa": null, "gap_slope_with_log_volume_eV": null, "least_direct_gap_slope_with_log_volume_eV": null, "log_moment_slope_with_log_volume": null, "hydrostatic_bulk_modulus_GPa": null}, "ground_state": {"method": "r²SCAN", "program": "dft", "energy_above_hull_meV_per_atom": 123, "band_gap_eV": 0.66, "magnetic_order": "antiferromagnetic"}, "notes_on_the_results": {"notes": ["Under pressure the cell has a strain that costs next to nothing, so no slope is given.", "A small strain leads to a lower energy, so the structure may be unstable, and these results are for it with its symmetry kept.", "The remaining notes are on the crystal's structure and ground state.", "Without a U, the gap in r²SCAN of a compound with moments on an open d shell can be several times too narrow."]}, "run_times": {"this_property": ["r²SCAN relaxation in a fixed cell, 5 runs (16 atoms, 108 k-points, spin-polarised): from 59 s (2 steps) to 4.1 min (9 steps) on 16 vCPUs, summing to 14 min."]}}